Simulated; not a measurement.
{"formula": "Ag2AsHSe4", "space_group": "P1", "property": "spin–orbit splittings at the band edges", "method": {"name": "r²SCAN with spin–orbit coupling", "program": "dft", "known_error": "In our tests on 11 semiconductors with no atom heavier than tellurium, r²SCAN's split-off energies were typically 5% under the measured ones (in Carrier and Wei, arXiv:cond-mat/0403409), while its gaps are usually too narrow, and its spin splittings have had only one test against measurement (Sakano et al., arXiv:1205.3005)."}, "notes": ["The bands, and so the gap, were made self-consistent with spin–orbit coupling, with no atom moved.", "Coordinates of k are in the reciprocal axes of the conventional cell.", "The remaining notes are on the crystal's structure and ground state.", "r²SCAN puts Cu's and Ag's filled d levels too high, so such a compound's gap is typically 0.6 to 1.1 eV too narrow, and can close."], "caution": "Some of these results are doubtful; see the notes after them.", "structure": {"cell": {"a": 5.835, "b": 5.991, "c": 6.68, "alpha": 114.75, "beta": 112.78, "gamma": 93.61}, "sites": [["Ag", "1a", 0, 0, 0], ["Ag", "1a", 0.1838, 0.8806, 0.58], ["As", "1a", 0.7534, 0.282, 0.5448], ["H", "1a", 0.5127, 0.4289, 0.1678], ["Se", "1a", 0.1454, 0.6012, 0.7913], ["Se", "1a", 0.399, 0.4199, 0.3287], ["Se", "1a", 0.6414, 0.207, 0.8148], ["Se", "1a", 0.7732, 0.9063, 0.2498]], "relaxed_in": "r²SCAN", "starting_structure": "a calculated one from the Alexandria database"}, "values": {"r²SCAN_gap_without_the_coupling_eV": 0.81, "r²SCAN_gap_with_the_coupling_eV": 0.79, "valence_top_at": "near k = (−0.42, 0.42, 0.02)", "conduction_bottom_at": "near k = (0.01, 0, −0.01)", "valence_spin_splitting_meV": 45, "conduction_spin_splitting_meV": 6, "conduction_spin_splitting_coefficient_α_eV_Å": 0.34}, "ground_state": {"method": "r²SCAN", "program": "dft", "energy_above_hull_meV_per_atom": 48, "magnetic_order": "none"}, "notes_on_the_results": {"notes": ["r²SCAN's gap with the coupling, 0.79 eV, is well under HSE06's with spin–orbit coupling, 1.37, which can make the spin splittings many times too large.", "Without the coupling, neither edge is a threefold level that lies clear of the other bands, so no split-off energy is given.", "Spins at the valence edge: the band's two branches lie 45 meV apart. The edge lies 0.123 Å⁻¹ from the zone-boundary point k = (0.5, −0.5, 0), where time reversal makes them meet, and 34 meV higher than the band there. The mean of the two branches is higher at the edge too, and without the coupling the edge already lies 0.14 Å⁻¹ from that point. So it has been moved by something besides the splitting, and no linear coefficient describes it. Close to that point the band's branches part by 2αk, with α of 0.28 eV Å roughly along [2 −1 0], 0.14 roughly along [2 3 1], and next to nothing at right angles to both, which doesn't count as the edge's.", "Spins at the conduction edge: the band's two branches lie 6.3 meV apart. The edge lies 0.013 Å⁻¹ from Γ, where time reversal makes them meet, and 1.2 meV lower than the band there. Near Γ they part by 2αk, with a linear coefficient α of 0.34 eV Å roughly along [2 3 1], 0.23 roughly along [1 −1 −1], and next to nothing at right angles to both. The edge's offset is partly in a direction with less splitting, and parts the levels only as 0.009 Å⁻¹ would at the largest α. The spins circle round the point at right angles to k, in Rashba's pattern. Their component along any one axis makes up at most 68% of their squared length, with each direction of k weighted by its splitting squared. Rashba's pattern makes up 95% of the spins' squared length, with the same weights."]}, "run_times": {"this_property": ["r²SCAN+SOC single point with band energies (8 atoms, 100 k-points, with a search for the band edges over many further k-points): 65 s on 16 vCPUs (Intel Xeon)."]}}